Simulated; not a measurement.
{"formula": "Ca4YIn5", "space_group": "P4/mmm", "property": "surface energy and work function", "of": {"face": "(0 0 1)", "terminations": ["In, with Ca at 1.92 Å, In at 3.88 Å and Y at 5.70 Å beneath it as cut", "Ca, with In at 1.94 Å, Ca at 3.87 Å, In at 5.81 Å, Ca at 7.73 Å, In at 9.69 Å and Y at 11.51 Å beneath it as cut"]}, "method": {"name": "r²SCAN on a slab", "program": "dft", "known_error": "In our r²SCAN tests, work functions were 0.2 eV too low on average and up to 0.7 (37 faces of 16 crystals), and five elements' mean surface energies within 21% of measurement; compounds' are untested."}, "notes": ["The surface stress is rough: in our test on one face of a metal, it went from 0.8 to 1.9 N/m with the mesh and the thickness.", "The cut breaks 27.5 Ca–In (3.32 Å) and 6.9 Ca–Ca (3.85 Å) bonds per nm², for the two new faces together.", "The slab's two sides differ, so its energy and stress are their means, and any pair of numbers is in the order of the terminations.", "The slab is bare and stoichiometric. A learned potential (PET-OMat) chose its cut and starting positions, from which r²SCAN relaxed it, with its middle held. A reconstruction may have been missed, and no other thickness was tried."], "values": {"mean_surface_energy_J_per_m2": 0.92, "work_function_eV": [4.17, 2.76], "mean_tensile_surface_stress_averaged_over_directions_N_per_m": 0.9, "outer_atoms_move_out_from_slab_middle_A": [{"In": -0.04}, {"Ca": -0.03}]}, "structure": {"cell": {"a": 3.817, "c": 19.151}, "sites": [["Ca", "2g", 0, 0, 0.1976], ["Ca", "2g", 0, 0, 0.3988], ["Y", "1a", 0, 0, 0], ["In", "1d", 0.5, 0.5, 0.5], ["In", "2h", 0.5, 0.5, 0.0952], ["In", "2h", 0.5, 0.5, 0.2976]], "relaxed_in": "r²SCAN", "starting_structure": "a calculated one from the Alexandria database", "slab": {"atoms": 10, "thickness_A": 19.2, "surface_cell": {"a": 3.82, "b": 3.82, "gamma": 90.0}}}, "ground_state": {"method": "r²SCAN", "program": "dft", "energy_above_hull_meV_per_atom": 7, "magnetic_order": "none"}, "notes_on_the_results": {"notes": ["Another cut of this face gives 0.87 J/m², as the mean of its two sides."]}, "run_times": {"this_property": ["The learned potential PET-OMat, first guess at the structure, which DFT may not use (10 atoms): 8 s on 4 vCPUs (Intel Xeon).", "The learned potential PET-OMat, screening and relaxations of candidate slabs, 3 runs (at most 112 atoms): from 32 s (1 face) to 4.3 min (15 faces) on 16 vCPUs (AMD EPYC), summing to 5.4 min.", "r²SCAN relaxation in a fixed cell, 5 runs (cell with vacuum): from 11 s (10 atoms, 100 k-points, 4 steps) to 2.0 min (40 atoms, 20 k-points, 4 steps) on 16 vCPUs, summing to 5.0 min.", "r²SCAN single point, 6 runs: from 16 s (10 atoms, 900 k-points) to 2.4 min (40 atoms, 45 k-points, cell with vacuum) on 16 vCPUs, summing to 6.5 min.", "r²SCAN single point, 2 runs (10 atoms, 225 k-points, cell with vacuum): 47 to 48 s each on 4 vCPUs (Intel Xeon).", "Together these used 4.6 vCPU-hours.", "These runs were for 5 cuts of its faces together."]}}